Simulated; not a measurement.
{"formula": "Ag2Cd(CO3)2", "space_group": "R-3", "property": "relaxed structure and formation energy", "method": {"name": "r²SCAN", "program": "dft", "known_error": "On oxides and halides in our tests, it missed measured formation enthalpies by 0.07 eV per atom and volumes by 1% on average. Its competing phases and elements may have used any of our builds. Put on one zero, their energies agreed within 0.13 meV per atom in nine of ten, but about one magnetic run in fifty ended in another state."}, "notes": ["A learned potential took the relaxation's first steps, and DFT finished it. No distortion of lower symmetry was looked for, except any that an order of spins or orbitals brings, so the crystal may be unstable against one.", "The hull is built from a list of measured and predicted phases of these elements, in the same method. Most of those were relaxed by a learned potential and then loosely by DFT, which in a few left the potential's cell as it was.", "In our tests the cohesive energies of 22 transition metals missed by 0.4 eV per atom on average, and a compound carries its elements' errors in proportion.", "The formation energy is relative to fcc Ag, hcp Cd, graphite and O₂ molecules.", "Our list of phases has no other structure of this formula, so none was compared.", "r²SCAN puts Cu's and Ag's filled d levels too high, so such a compound's gap is typically 0.8 to 1.5 eV too narrow, and can close."], "structure": {"cell": {"a": 5.118, "c": 17.709}, "sites": [["Ag", "6c", 0, 0, 0.1933], ["Cd", "3a", 0, 0, 0], ["C", "6c", 0, 0, 0.4108], ["O", "18f", 0.0441, 0.2707, 0.5882]], "relaxed_in": "r²SCAN", "before_relaxation": {"source": "a calculated one, made by putting other elements into a structure from the Materials Project or the Crystallography Open Database and relaxing it with the learned potential PET-OMat", "space_group": "R-3", "cell": {"a": 5.153, "c": 18.306}, "sites": [["Ag", "6c", 0, 0, 0.1912], ["Cd", "3a", 0, 0, 0], ["C", "6c", 0, 0, 0.4095], ["O", "18f", 0.0335, 0.2675, 0.5897]]}}, "values": {"formation_energy_eV_per_atom": -1.112, "energy_above_hull_meV_per_atom": 37, "cohesive_energy_eV_per_atom": 4.67, "band_gap_eV": 1.76, "gap_is_direct": false, "least_direct_gap_eV": 2.24, "density_g_per_cm3": 5.56, "volume_Å3_per_atom": 12.18, "magnetic_order": "none", "dimensions_of_bonding": 3, "is_polar": false, "nearest_neighbours_Å": {"C–O": 1.29, "Cd–O": 2.29, "Ag–O": 2.38}, "neighbours": {"Ag": "6 O (3 at 2.38 and 3 at 2.73 Å) and 3 Ag at 3.10 Å [3 more O at 3.23 Å]", "Cd": "6 O at 2.29 Å [CdO₆ octahedron, angles 87 to 93°]", "C": "3 O at 1.29 Å", "O": "1 C at 1.29 Å, 1 Cd at 2.29 Å and 2 Ag at 2.38 and 2.73 Å"}, "shortest_distances_of_other_pairs_Å": {"Ag–Cd": 3.42}, "lowest_mixture_of_other_formulas": [{"formula": "Ag2CO3", "space_group": "P2_1/m", "share_of_atoms": 0.545, "formation_energy_eV_per_atom": -0.85, "structure_is_from": "the Materials Project"}, {"formula": "CdCO3", "space_group": "R-3c", "share_of_atoms": 0.455, "formation_energy_eV_per_atom": -1.508, "structure_is_from": "the Materials Project"}], "energy_above_that_mixture_meV_per_atom": 37}, "notes_on_the_results": {"notes": ["Through its 6 O, Ag shares a face with 1 Cd, edges with 3 Ag, and corners with 3 Cd and 6 C. Through its 6 O, Cd shares faces with 2 Ag, and corners with 6 Ag and 6 C. Through its 3 O, C shares corners with 6 Ag and 3 Cd.", "No moments survive from a start with parallel spins.", "The band gap is indirect, from the zone-boundary point k = (0, 0.5, 1) to Γ. The least direct gap lies at Γ. Here k is in the reciprocal axes of the conventional cell."]}, "run_times": {"relaxation_and_ground_state": ["r²SCAN single point, 2 runs (11 atoms): 6 s (81 k-points, spin-polarised) and 11 s (320 k-points) on 4 vCPUs (Intel Xeon 6975P-C).", "r²SCAN relaxation (11 atoms, 81 k-points, 8 steps): 12 s on 4 vCPUs (Intel Xeon Platinum 8488C).", "r²SCAN single point with band energies, 2 runs (11 atoms, 81 k-points): 6 s (bands at 10 k-points) and 15 s (bands at 90 k-points) on 4 vCPUs (Intel Xeon).", "Together these used 3.3 vCPU-minutes."]}}